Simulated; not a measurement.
{"title": "Selective deposition: the packing of a layer of SiMe₃(NMe₂) [(dimethylamino)trimethylsilane] on amorphous HfO₂ with 6.7 F per nm²", "series": [{"series": "Selective deposition: a layer of SiMe₃(NMe₂) [(dimethylamino)trimethylsilane] on each surface", "what_changes": "the surface"}, {"series": "Selective deposition: a layer of each inhibitor on amorphous HfO₂ with 6.7 F per nm²", "what_changes": "the inhibitor"}], "layer": "a layer of C₂H₆N from SiMe₃(NMe₂), held by N–Hf bonds, in place of some of the face's F", "equation": "SiMe₃(NMe₂) + F* → C₂H₆N* + SiC₃H₉F", "notation": "A star marks what is bound to the surface.", "method": {"slab": "The slab was cut from a glass that the learned potential PET-MAD-S 1.6 quenched from the melt, and that r²SCAN+rVV10 relaxed to zero stress. Its lower part is held, and carries three split water molecules. That potential placed the water, and annealed the slab, and r²SCAN+rVV10 then chose among several forms. The top's F atoms took the places of the hydroxyls from four split water molecules. For this record DFT relaxed all but the 49 held atoms of the slab's 97 (Hf₂₈H₆O₅₅F₈), in a periodic cell of 11.05 by 10.82 Å at 92° (1.19 nm²) that is 30 Å high.", "dft": "Plane-wave PAW DFT, with a cutoff of 570 eV (around which the plane waves fade out), the Γ point alone, Gaussian smearing of 0.01 eV and a dipole correction. Each gas is one molecule in a box, at the same cutoff. Structures were converged on r²SCAN+rVV10's own forces, nearly always to 0.04 eV/Å, and to 0.1 unless a doubt says otherwise, by our optimiser, in which a learned potential only chooses the next point. Each energy is then a single point with a search for lower electronic states, magnetic ones included. The values in HSE06-D3(BJ), optB88-vdW, rev-vdW-DF2 and ωB97M-V are such single points on r²SCAN+rVV10's structures, and not those methods' own minima or saddles.", "form": "Its form is the product of a first reaction on the clean face: a swap of its NMe₂ for the face's F. Our rule on r²SCAN+rVV10's rates picked it as the likeliest to last, of the forms that were calculated.", "search": "Molecules were added one at a time, from 333 starts in all, which the potential PET-MAD (PET-MAD-S 1.6, learned from r²SCAN without spin), with D3(BJ) added, relaxed and ranked. In that search each took the lowest site that was left, and the earlier ones kept theirs, though DFT may have preferred other sites at each coverage. The best were also annealed from 450 K with a second learned potential. At each listed coverage DFT took a few steps from the best few of each search, and relaxed the lowest. A lower packing may exist."}, "known_errors": ["This method's transition states missed our check against measurements: r²SCAN+rVV10 put 18 of 19, mostly of small molecules on silicon and metals, lower against the gas than experiments do, and was off by 0.38 eV on average (76% of their mean size, or 3.7 decades in a rate at 250 °C), and rev-vdW-DF2 by 0.30 eV (59%). A second check judged r²SCAN+rVV10's mean errors by pass marks that we fixed beforehand. Its measurements are mostly of small molecules, and its desorptions mostly of weakly bound ones, near 200 K. The 55 free-energy barriers to desorption from metals were 22% off, mostly too high, which passes, but is no better than guessing one value for all (rev-vdW-DF2 was 30% off, mostly too low, and misses). Without Au and Ag r²SCAN+rVV10's error is 32%, which would miss. The 31 on bare oxides and graphite were 18% off, which passes (rev-vdW-DF2 was 29% off, and misses). The 20 prefactors of desorption were 1.5 decades off, mostly too high, which only just passes, but is no better than guessing one value for all. The 16 free-energy barriers to a first reaction on metals were 26% off, mostly too low, which misses (rev-vdW-DF2 was 26% off, mostly too low, and misses). The 14 free-energy barriers to a layer's decomposition on metals were 51% off, mostly too high, which misses, and is no better than guessing one value for all (rev-vdW-DF2 was 50% off, and misses). The worst was four times too high, in a perfect layer that left its fragments no free site, and 3 more layers gave no value. The 10 chances that a precursor reacts at a collision were 4.2 decades off, too high in 8, which misses, and is no better than guessing one value for all (rev-vdW-DF2 was 4.0 decades off, too high in 8, and misses). About half of those references are our estimates from the dose that saturates a face, whereas the calculation is for its best site. The 12 chances that H₂ or CH₄ reacts at a collision with a metal were 1.6 decades off, too high in 12, which passes (rev-vdW-DF2 was 1.0 decades off, too high in 10, and passes). The 43 full layers' densities were 27% off, which misses. On metals the outcome was right for 42 of 43 molecules that react on heating, and 18 of 27 that leave whole, which misses. Another 5 of its slowest cases hadn't ended. No rate was checked for a precursor of Mo, Ru or Hf, on a native oxide, or for any precursor on a layer.", "Of 30 random early layers that were searched again, twice as hard and from another seed, 28 (nine on conductors) were compared in r²SCAN+rVV10, as the other two had since been given another form. The full layer's count changed in 10 (36%), by one molecule in seven and by two in three, so its density is rough. At the same coverage the mean energy of adding moved by 0.05 eV on average (4% of its mean size), either way. The first molecule's moved by over 0.1 eV in five, and by 0.69 eV (32%) at most.", "This is one patch of 1.2 nm² of one glass, whose sites differ from each other and from other patches'.", "Every molecule takes one form, that of the first on the clean face, and counts only if it lies about as close to the face as that. Later reactions, such as further bonds to the face or cross-links, are left out, as are the barriers to adding each molecule. The cell holds a whole number of molecules, so the density comes in steps of 0.84 per nm². A real layer has disorder and gaps that so small a cell can't show.", "Energies are electronic ones, extrapolated to no smearing, with no zero-point, thermal or entropy terms and no spin–orbit coupling. They hold for this slab and coverage, and the slab's size wasn't varied for this case.", "These are calculated steps on ideal slabs, and no forecast of whether or where a film grows, even where the methods agree. A rule that we built on such steps called 22 of 50 published cases of selective deposition rightly (44%), where always saying “no selectivity” gets 25.", "The fluorinated HfO₂ slab isn't in its lowest form. The values here count from the slab as it was prepared, unless they say otherwise."], "doubts": ["Some of these results are doubtful; see the notes after them."], "coverages": {"about": "An energy of adding is the equation's, for each molecule that was added since the row before, and is negative where that is favourable. Heights are those of each molecule's top atom above the clean face's four highest heavy atoms. The hidden share and the widest opening (a circle's diameter) are of the molecules' van der Waals spheres, seen from straight above. The spacing is the mean distance to the nearest molecule's foot. Charges are Bader's, for each molecule's largest fragment. All but the energies are r²SCAN+rVV10's.", "in_order": [{"molecules": 0, "per_nm2": 0.0, "dipole_e_Å": -0.4, "levels_from_the_vacuum_eV": {"highest_filled": -7.09, "lowest_empty": -2.74}}, {"molecules": 1, "per_nm2": 0.8, "energy_of_adding_eV": {"r²SCAN+rVV10": -0.38, "rev-vdW-DF2": -0.3, "optB88-vdW": -0.39, "HSE06-D3(BJ)": -0.45, "ωB97M-V": -0.39}, "bonds_to_the_face": {"N–Hf": {"for_each_molecule": 2.0, "mean_Å": 2.32}}, "heights_Å": [1.4], "spacing_Å": 10.8, "hidden_share": 0.18, "widest_opening_Å": 9.2, "charge_e": -0.61, "dipole_e_Å": -0.11, "levels_from_the_vacuum_eV": {"highest_filled": -6.65, "lowest_empty": -2.32}}, {"molecules": 2, "per_nm2": 1.7, "bonds_to_the_face": {"N–Hf": {"for_each_molecule": 2.0, "mean_Å": 2.29}}, "heights_Å": [1.5, 1.9], "spacing_Å": 5.4, "hidden_share": 0.34, "widest_opening_Å": 7.0, "charge_e": -0.61, "dipole_e_Å": 0.15, "levels_from_the_vacuum_eV": {"highest_filled": -6.26, "lowest_empty": -1.93}}, {"molecules": 3, "per_nm2": 2.5, "is": "the full layer", "bonds_to_the_face": {"N–Hf": {"for_each_molecule": 2.0, "mean_Å": 2.29}}, "heights_Å": [1.4, 1.9, 2.0], "spacing_Å": 4.6, "hidden_share": 0.51, "widest_opening_Å": 5.1, "charge_e": -0.6, "dipole_e_Å": 0.33, "levels_from_the_vacuum_eV": {"highest_filled": -6.0, "lowest_empty": -1.66}}, {"molecules": 4, "per_nm2": 3.3, "is": "one more than the full layer", "bonds_to_the_face": {"N–Hf": {"for_each_molecule": 1.8, "mean_Å": 2.27}}, "heights_Å": [1.4, 1.9, 2.0, 3.4], "spacing_Å": 3.2, "hidden_share": 0.63, "widest_opening_Å": 4.6, "charge_e": -0.61, "dipole_e_Å": 0.54, "levels_from_the_vacuum_eV": {"highest_filled": -4.7, "lowest_empty": -1.33}}]}, "full_layer": {"criterion": "By our own criterion the layer is full once further molecules would each gain over 0.8 eV less than the first, on average. That includes 0.3 eV, as its first molecule lies deeper than in the separate calculation on the clean face. The rest is the least limit that we use.", "molecules": 3, "per_nm2": 2.5, "count_by_each_method_among_the_listed_coverages": {"r²SCAN+rVV10": 3, "rev-vdW-DF2": 4, "optB88-vdW": 4, "HSE06-D3(BJ)": 3, "ωB97M-V": 3}}, "values": [{"quantity": "the energy of adding the first molecule", "eV": {"r²SCAN+rVV10": -0.38, "rev-vdW-DF2": -0.3, "optB88-vdW": -0.39, "HSE06-D3(BJ)": -0.45, "ωB97M-V": -0.39}, "agreement": "The slab's 5 methods with dispersion agree on the sign, and span 0.15 eV, or 39% of r²SCAN+rVV10's value."}, {"quantity": "the mean energy of adding a molecule, up to the full layer", "eV": {"r²SCAN+rVV10": -0.18, "rev-vdW-DF2": -0.11, "optB88-vdW": -0.19, "HSE06-D3(BJ)": -0.23, "ωB97M-V": -0.2}, "agreement": "The slab's 5 methods with dispersion agree on the sign, and span 0.12 eV, or 67% of r²SCAN+rVV10's value."}], "structure": {"about": "The full layer as r²SCAN+rVV10 relaxed it, in Å, without the hydrogens on carbon. The vacuum lies along +z.", "cell_in_the_plane": [[11.05, 0.0], [-0.3, 10.82]], "molecules": ["C 6.26 -0.91 17.59; N 6.51 0.38 16.97; C 7.23 1.23 17.93", "C 6.84 6.76 18.30; N 6.89 5.74 17.23; C 7.75 4.65 17.72", "C 1.99 6.05 18.38; N 2.87 6.77 17.43; C 3.16 8.08 18.00"], "atoms_of_the_face_that_they_are_bonded_to": "Hf 4.63 5.43 16.87; Hf 7.48 6.62 15.28; Hf 7.80 0.25 15.16; Hf 4.66 1.58 15.92; Hf 1.96 6.78 15.39"}, "notes_on_the_results": {"doubts": ["By r²SCAN+rVV10 this form wouldn't be taken up in 100 s at 100 Pa and then stay for a second, between 100 and 300 °C, so the layer may not form.", "The layer that we call full hides 51% of the face, not counting the face's own groups, and has an opening 5.1 Å wide. Molecules in another form might fill that."]}, "run_times": ["search for a layer's packing with the learned potential PET-MAD and D3(BJ), 7 runs (106 to 160 atoms): 236 to 461 s each on 32 vCPUs (AMD EPYC, Intel Xeon).", "r²SCAN+rVV10 relaxation, with the learned potential PET-MAD choosing the steps, 3 runs (97 to 113 atoms): 56 to 80 s each on 16 vCPUs (AMD EPYC, Intel Xeon).", "r²SCAN+rVV10 single point, with a search for lower electronic states, 9 runs (97 to 145 atoms): 123 to 418 s each on 16 vCPUs (AMD EPYC, Intel Xeon).", "anneals by molecular dynamics, and relaxations with a learned potential, and not DFT, 6 runs (105 to 145 atoms): 140 to 191 s each on one shared H100.", "r²SCAN+rVV10 start of a relaxation, with the learned potential PET-MAD choosing the steps, 30 runs (105 to 145 atoms): 38 to 503 s each on 16 vCPUs (AMD EPYC, Intel Xeon).", "r²SCAN+rVV10 relaxation of a molecule in the DFT code, with the learned potential PET-MAD choosing the steps, 2 runs (14 to 22 atoms): 46 to 67 s each on 8 vCPUs (AMD EPYC).", "r²SCAN+rVV10 single point of a molecule in the DFT code, with a search for lower electronic states, 2 runs (14 to 22 atoms): 70 to 84 s each on 8 vCPUs (AMD EPYC, Intel Xeon).", "search for a layer's weakest molecule with the learned potential PET-MAD and D3(BJ) (124 atoms): 51 s on 16 vCPUs (Intel Xeon).", "rev-vdW-DF2 single point, with a search for lower electronic states, 5 runs (97 to 129 atoms): 81 to 102 s each on 16 vCPUs (AMD EPYC).", "optB88-vdW single point, with a search for lower electronic states, 5 runs (97 to 129 atoms): 60 to 132 s each on 16 vCPUs (AMD EPYC, Intel Xeon).", "HSE06-D3(BJ) single point, with a search for lower electronic states, 5 runs (97 to 129 atoms): 577 to 1,408 s each on 16 vCPUs (AMD EPYC, Intel Xeon).", "ωB97M-V single point, with a search for lower electronic states, 5 runs (97 to 129 atoms): 1,530 to 3,148 s each on 16 vCPUs (AMD EPYC, Intel Xeon).", "rev-vdW-DF2 single point of a molecule in the DFT code, with a search for lower electronic states, 2 runs (14 to 22 atoms): 23 to 32 s each on 8 vCPUs (AMD EPYC).", "optB88-vdW single point of a molecule in the DFT code, with a search for lower electronic states, 2 runs (14 to 22 atoms): 32 to 88 s each on 8 vCPUs (AMD EPYC, Intel Xeon).", "HSE06-D3(BJ) single point of a molecule in the DFT code, with a search for lower electronic states (22 atoms): 30 s on 16 vCPUs (AMD EPYC).", "ωB97M-V single point of a molecule in the DFT code, with a search for lower electronic states (22 atoms): 63 s on 16 vCPUs (AMD EPYC).", "HSE06-D3(BJ) single point of a molecule in the DFT code, with a search for lower electronic states (14 atoms): 29 s on 8 vCPUs (AMD EPYC).", "ωB97M-V single point of a molecule in the DFT code, with a search for lower electronic states (14 atoms): 69 s on 8 vCPUs (AMD EPYC)."]}